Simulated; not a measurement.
{"formula": "MnF2", "space_group": "Pnma", "property": "phonon spectrum", "method": {"name": "harmonic phonons by finite displacements in r²SCAN+U", "program": "The DFT code for the forces and phonopy 4.13 for the interpolation, with our own scripts for the force constants and sums", "known_error": "In our tests of r²SCAN on magnetic insulators, mostly with a U, the highest optical frequency at Γ, without any longitudinal shift, was typically 1% from the measured one and at worst 35% (17 crystals), and the entropy, which lacks the spins' part, up to 22% too low (4)."}, "notes": ["The force constants are from frozen waves at 9 distinct wavevectors, on a superlattice that is at least 13 Å across.", "The LO–TO splitting is from Born charges and ε∞ found by perturbation theory with PBEsol+U, on the crystal as relaxed in PBEsol+U, with a U of 3.9 eV on Mn, so the longitudinal modes and the highest frequency are less sure than the rest.", "The optical frequencies at Γ are without the shift of the longitudinal modes.", "The sums over the modes are given whether or not the crystal survives to each temperature, and leave out anharmonicity, thermal expansion and the spins' part.", "An instability between the calculated wavevectors could be missed, as could a weak one to a uniform strain.", "The Debye temperature is that of a Debye spectrum with the same mean frequency, and can lie far from the usual one, which rests on the sound waves.", "The dispersion's lines are in the reciprocal axes of the conventional cell, and run from Γ up to the wave that doubles the primitive cell. A point with * is interpolated, which is least sure for the lowest branches, and can make a real mode imaginary. At ζ = 0 the longitudinal modes have their shift for that direction.", "Wavevectors q are in the reciprocal axes of the conventional cell.", "The remaining notes are on the crystal's structure and ground state.", "In our tests on five chlorides and bromides, the gap in r²SCAN with a U was up to 1.5 eV too narrow. We have tested no fluoride, whose gap may be several eV too narrow.", "r²SCAN+U can choose the wrong magnetic order, or give one to a crystal that really has none."], "caution": "The crystal's structure or ground state is in some doubt; see the notes after the results.", "values": {"has_imaginary_modes": false, "highest_frequency_cm-1": 458, "optical_frequencies_at_gamma_cm-1": [68, 85, 111, 121, 132, 134, 182, 184, 200, 202, 206, 213, 217, 231, 241, 244, 248, 248, 263, 271, 276, 298, 323, 327, 331, 346, 349, 362, 372, 380, 399, 403, 437], "highest_longitudinal_frequency_at_gamma_cm-1": 458, "frequencies_at_zone_boundary_cm-1": {"q = (0, 0, 1/2)": [48, 48, 59, 59, 100, 100, 122, 122, 177, 177, 194, 194, 203, 203, 228, 228, 234, 234, 238, 238, 251, 251, 291, 291, 319, 319, 337, 337, 356, 356, 369, 369, 404, 404, 455, 455], "q = (1/2, 0, 0)": [55, 55, 82, 82, 114, 114, 131, 131, 145, 145, 172, 172, 178, 178, 202, 202, 237, 237, 247, 247, 270, 270, 304, 304, 329, 329, 350, 350, 362, 362, 367, 367, 413, 413, 435, 435], "q = (1/2, 0, 1/2)": [89, 89, 102, 102, 106, 106, 117, 117, 145, 145, 174, 174, 204, 204, 205, 205, 219, 219, 226, 226, 270, 270, 310, 310, 319, 319, 343, 343, 358, 358, 366, 366, 428, 428, 436, 436], "q = (1/2, 1/2, 1/2)": [96, 96, 96, 96, 140, 140, 140, 140, 159, 159, 159, 159, 197, 197, 197, 197, 246, 246, 246, 246, 264, 264, 264, 264, 320, 320, 320, 320, 371, 371, 371, 371, 418, 418, 418, 418], "q = (0, 1/2, 0)": [99, 99, 123, 123, 130, 130, 143, 143, 163, 163, 187, 187, 206, 206, 208, 208, 220, 220, 231, 231, 232, 232, 305, 305, 313, 313, 314, 314, 378, 378, 388, 388, 401, 401, 413, 413], "q = (0, 1/2, 1/2)": [103, 103, 115, 115, 143, 143, 144, 144, 169, 169, 172, 172, 189, 189, 194, 194, 204, 204, 240, 240, 265, 265, 277, 277, 329, 329, 335, 335, 370, 370, 372, 372, 399, 399, 425, 425], "q = (1/2, 1/2, 0)": [109, 109, 109, 109, 152, 152, 152, 152, 164, 164, 164, 164, 174, 174, 174, 174, 241, 241, 241, 241, 290, 290, 290, 290, 307, 307, 307, 307, 364, 364, 364, 364, 420, 420, 420, 420]}, "dispersion_cm-1": {"(ζ, 0, 0)": {"ζ = 0": [0, 0, 0, 68, 85, 111, 121, 132, 151, 182, 184, 200, 202, 206, 213, 217, 241, 243, 248, 248, 263, 271, 276, 298, 319, 327, 331, 346, 349, 362, 372, 380, 399, 403, 434, 450], "ζ = 1/4*": [23, 45, 84, 87, 91, 100, 108, 127, 149, 169, 177, 184, 191, 193, 213, 224, 225, 231, 251, 258, 264, 265, 298, 300, 323, 326, 334, 352, 354, 366, 369, 375, 401, 416, 428, 446], "ζ = 1/2": [55, 55, 82, 82, 114, 114, 131, 131, 145, 145, 172, 172, 178, 178, 202, 202, 237, 237, 247, 247, 270, 270, 304, 304, 329, 329, 350, 350, 362, 362, 367, 367, 413, 413, 435, 435]}, "(0, ζ, 0)": {"ζ = 0": [0, 0, 0, 68, 85, 111, 121, 132, 134, 184, 200, 202, 206, 213, 217, 231, 241, 244, 248, 248, 263, 271, 276, 295, 323, 327, 331, 346, 349, 362, 372, 380, 399, 403, 426, 437], "ζ = 1/4*": [68, 73, 91, 107, 108, 129, 151, 162, 166, 169, 182, 183, 189, 192, 196, 213, 228, 238, 240, 247, 261, 272, 275, 278, 280, 326, 350, 350, 362, 367, 376, 381, 398, 412, 420, 422], "ζ = 1/2": [99, 99, 123, 123, 130, 130, 143, 143, 163, 163, 187, 187, 206, 206, 208, 208, 220, 220, 231, 231, 232, 232, 305, 305, 313, 313, 314, 314, 378, 378, 388, 388, 401, 401, 413, 413]}, "(0, 0, ζ)": {"ζ = 0": [0, 0, 0, 85, 86, 111, 121, 132, 134, 182, 184, 200, 202, 211, 213, 217, 231, 241, 244, 248, 263, 271, 276, 298, 323, 327, 331, 346, 348, 362, 372, 380, 391, 399, 437, 458], "ζ = 1/4*": [22, 31, 56, 72, 78, 114, 126, 129, 143, 185, 185, 196, 204, 215, 217, 228, 229, 234, 241, 242, 260, 262, 279, 299, 317, 330, 335, 340, 345, 364, 368, 376, 398, 402, 444, 458], "ζ = 1/2": [48, 48, 59, 59, 100, 100, 122, 122, 177, 177, 194, 194, 203, 203, 228, 228, 234, 234, 238, 238, 251, 251, 291, 291, 319, 319, 337, 337, 356, 356, 369, 369, 404, 404, 455, 455]}}, "density_of_states": {"bin_width_cm-1": 25, "percent_of_modes": [0, 1, 2, 5, 7, 8, 7, 9, 9, 8, 6, 5, 5, 6, 8, 4, 7, 4, 0]}, "mean_frequency_cm-1": 246, "mean_frequency_by_element_cm-1": {"Mn": 183, "F": 277}, "debye_temperature_of_the_mean_frequency_K": 471, "widest_gap_cm-1": 0, "zero_point_energy_meV_per_atom": 45.7, "vibrational_free_energy_meV_per_atom": {"50 K": 45, "100 K": 43, "200 K": 31, "298 K": 10, "600 K": -97, "1000 K": -296}, "vibrational_entropy_J_per_K_mol_atoms": {"50 K": 1.6, "100 K": 6.4, "200 K": 16.9, "298 K": 25.1, "600 K": 41.4, "1000 K": 53.9}, "isochoric_heat_capacity_J_per_K_mol_atoms": {"50 K": 3.7, "100 K": 10.9, "200 K": 19.0, "298 K": 21.9, "600 K": 24.1, "1000 K": 24.6}, "isochoric_specific_heat_at_298_K_J_per_g_K": 0.706, "mean_on_site_force_constant_N_per_m": {"Mn": 130, "F": 98}, "rms_displacement_along_one_axis_at_298_K_Å": {"Mn": 0.093, "F": 0.109}, "rms_displacement_along_one_axis_at_0_K_Å": {"Mn": 0.046, "F": 0.063}, "rms_displacement_by_axis_at_298_K_Å": {"Mn": {"a": 0.09, "b": 0.094, "c": 0.095}, "F": {"a": 0.11, "b": 0.108, "c": 0.11}}}, "measured": ["Measured on MnF2 (rutile, P42/mnm): Debye temperature 392.4 K (293 K, from elastic constants, Hill average of single-crystal constants, pulse ultrasonic).", "Measured on MnF2 (rutile, P42/mnm): Debye temperature 397.6 K (298 K, from elastic constants, from Hill average sound velocities at room temperature, resonance).", "Measured on MnF2 (rutile, P42/mnm): heat capacity 67.92 J/(mol K) (298 K).", "Measured on MnF2 (rutile, P42/mnm): heat capacity 67.8 J/(mol K), or 22.6 J/(K·mol of atoms) (298 K).", "Measured on MnF2 (rutile, P42/mnm): heat capacity 67.8 J/(mol K) (298 K).", "Measured on MnF2 (rutile, antiferromagnetic, P42/mnm): highest zone-centre phonon 480.5 cm⁻¹ (5 K, Raman scattering).", "Measured on MnF2 (P42/mnm): highest zone-centre phonon 476 cm⁻¹ (polarized Raman scattering at room temperature).", "Measured on MnF2 (tetragonal, P42/mnm): standard entropy 93 J/(mol K) (298 K).", "Measured on MnF2 (P42/mnm): standard entropy 22.05 cal/(mol K) (298.15 K, calorimetry)."], "structure": {"cell": {"a": 5.573, "b": 3.464, "c": 6.693}, "sites": [["Mn", "4c", 0.2439, 0.25, 0.1008], ["F", "4c", 0.1376, 0.25, 0.415], ["F", "4c", 0.5077, 0.25, 0.6551]], "relaxed_in": "r²SCAN+U (U = 1.7 eV on Mn)", "starting_structure": "a calculated one from the Materials Cloud three-dimensional crystals database, as copied in the data set Massive Atomic Diversity"}, "ground_state": {"method": "r²SCAN+U", "program": "dft", "energy_above_hull_meV_per_atom": 57, "magnetic_order": "antiferromagnetic"}, "notes_on_the_results": {"notes": ["The zone's boundary is listed only where a wave doubles the cell. The softest mode there has 52% of its kinetic energy on Mn and 48% on F, and moves the atoms mostly along a. F moves furthest.", "The spectrum has no gap wider than 6 cm⁻¹.", "The forces are those of its calculated antiferromagnetic order at 0 K.", "The remaining notes are on the crystal's structure and ground state.", "The crystal lies 57 meV per atom above another structure of this formula, a measured one (COD 9007535) in space group P4_2/mnm."]}, "run_times": {"this_property": ["r²SCAN+U single point, 13 runs (12 atoms, 64 k-points, spin-polarised): 18 to 27 s each on 4 vCPUs (AMD EPYC), summing to 4.6 min.", "r²SCAN+U single point, 56 runs (spin-polarised): from 9 s (24 atoms, 32 k-points) to 63 s (48 atoms, 16 k-points) on 16 vCPUs (AMD EPYC), summing to 22 min.", "PBEsol+U single point, 2 runs (12 atoms, spin-polarised): 9 s (72 k-points) and 20 s (280 k-points) on 4 vCPUs (AMD EPYC).", "PBEsol+U relaxation (12 atoms, 72 k-points, spin-polarised, 6 steps): 15 s on 4 vCPUs (AMD EPYC).", "PBEsol+U single point with band energies, 2 runs (12 atoms, 280 k-points, spin-polarised): 10 s (bands at 21 k-points) and 11 s (bands at 136 k-points) on 16 vCPUs (AMD EPYC).", "PBEsol+U DFPT permittivity and Born charges with their ground state (12 atoms, 72 k-points, further k-points of its own for the field's response, spin-polarised): 26 s on 16 vCPUs (AMD EPYC).", "phonopy, phonon spectrum and thermal properties from given force constants (12 atoms): 4 s on 4 vCPUs (Intel Xeon).", "phonopy, phonon density of states from given force constants (12 atoms): 3 s on 4 vCPUs (Intel Xeon).", "phonopy, phonon dispersion from given force constants (12 atoms): 2 s on 4 vCPUs (Intel Xeon).", "Together these used 6.4 vCPU-hours."]}}